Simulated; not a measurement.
{"formula": "Sr3Pd6As4P2", "space_group": "Immm", "property": "electric field gradients and quadrupole couplings", "method": {"name": "r²SCAN", "program": "dft", "known_error": "In our tests on 74 crystals, 83 quadrupole couplings of various elements lay typically 10% from the measured ones, and within 25% four times in five, though small ones can be far off."}, "notes": ["The gradients are for atoms at rest. Vzz is the tensor's principal value of largest size. A coupling is the size of eQVzz/h, for the isotope's tabulated quadrupole moment Q (Stone, IAEA, INDC(NDS)-0833, 2021). A site's number counts its element's sites in the structure's order."], "caution": "Some of these results are doubtful; see the notes after them.", "structure": {"cell": {"a": 4.336, "b": 10.082, "c": 13.177}, "sites": [["Sr", "2a", 0, 0, 0], ["Sr", "4i", 0, 0, 0.3273], ["Pd", "4h", 0, 0.2282, 0.5], ["Pd", "8l", 0, 0.2571, 0.1485], ["As", "8l", 0, 0.3731, 0.3296], ["P", "4g", 0, 0.3902, 0]], "relaxed_in": "r²SCAN", "starting_structure": "a calculated one, made by putting other elements into a structure from the Materials Project or the Crystallography Open Database and relaxing it with the learned potential PET-OMat"}, "values": {"sites": {"Sr1": {"Vzz_1e21_V_per_m2": 2.27, "asymmetry": 0.88, "isotope": "87Sr", "quadrupole_coupling_size_MHz": 16.7, "highest_NQR_line_MHz": 2.6}, "Sr2": {"Vzz_1e21_V_per_m2": -0.99, "asymmetry": 0.87, "isotope": "87Sr", "quadrupole_coupling_size_MHz": 7.31, "highest_NQR_line_MHz": 1.14}, "Pd1": {"Vzz_1e21_V_per_m2": null}, "Pd2": {"Vzz_1e21_V_per_m2": null}, "As": {"Vzz_1e21_V_per_m2": 15.9, "asymmetry": 0.07, "Vzz_axis": "along b (towards a neighbouring As)", "isotope": "75As", "quadrupole_coupling_size_MHz": 120, "highest_NQR_line_MHz": 59.8}, "P": {"Vzz_1e21_V_per_m2": 3.58, "asymmetry": 0.45}}}, "ground_state": {"method": "r²SCAN", "program": "dft", "energy_above_hull_meV_per_atom": 0, "magnetic_order": "none"}, "notes_on_the_results": {"notes": ["In 10²¹ V/m², Vzz comes out as +3.51 (asymmetry 0.50) at Pd1 and +2.27 (asymmetry 0.47) at Pd2. That isn't given as a value, since it's what is left of large parts that cancel, on which our codes have disagreed.", "Among the atoms of As, Vzz lies along 2 different directions.", "By Löwdin's projections, As's p orbital along the axis of Vzz holds 1.01 electrons, and the two across it 1.30 each on average. These counts move charge from anions to cations, so they compare only between sites with like neighbours, and to about 0.03 electron. In our tests such counts followed large changes of a gradient, but not always those of about 10%.", "At Sr1, Sr2 and P, a coarser mesh of k-points may change the gradient by up to a quarter, or by 0.04 × 10²¹ V/m² where it is small.", "Where the asymmetry is near 1, Vzz's sign and axis say little."]}, "run_times": {"this_property": ["r²SCAN single point with electric field gradients, 2 runs (15 atoms): 15 s (324 k-points) and 21 s (675 k-points) on 16 vCPUs (AMD EPYC).", "r²SCAN single point (15 atoms, 324 k-points): 20 s on 16 vCPUs (AMD EPYC).", "Together these used 15 vCPU-minutes."]}}